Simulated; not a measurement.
{"formula": "SrPt5Au7", "space_group": "Imm2", "property": "electric field gradients and quadrupole couplings", "method": {"name": "r²SCAN", "program": "dft", "known_error": "These runs use's own PAW data, which differ from the ground state's."}, "notes": ["The gradients are for atoms at rest. Vzz is the tensor's principal value of largest size. A coupling is the size of eQVzz/h, for the isotope's tabulated quadrupole moment Q (Stone, IAEA, INDC(NDS)-0833, 2021). A site's number counts its element's sites in the structure's order.", "Spin–orbit coupling is left out, which can move the gradients at and beside Pt and Au. In our tests it moved some heavy elements' by next to nothing, and Bi's in Bi₂Se₃ by over half."], "caution": "Some of these results are doubtful; see the notes after them.", "values": {"sites": {"Sr": {"Vzz_1e21_V_per_m2": 1.44, "asymmetry": 0.12, "isotope": "87Sr", "quadrupole_coupling_size_MHz": 10.6, "highest_NQR_line_MHz": 1.77}, "Pt1": {"Vzz_1e21_V_per_m2": 10.4, "asymmetry": 0.96}, "Pt2": {"Vzz_1e21_V_per_m2": -12.2, "asymmetry": 0.94}, "Au1": {"Vzz_1e21_V_per_m2": 18.1, "asymmetry": 0.68, "Vzz_axis": "along c (along its bonds to Au and Sr)", "isotope": "197Au", "quadrupole_coupling_size_MHz": 239, "highest_NQR_line_MHz": 128}, "Au2": {"Vzz_1e21_V_per_m2": 18.9, "asymmetry": 0.3, "Vzz_axis": "along c (along its bonds to Au and Sr)", "isotope": "197Au", "quadrupole_coupling_size_MHz": 251, "highest_NQR_line_MHz": 127}, "Au3": {"Vzz_1e21_V_per_m2": -23.0, "asymmetry": 0.04, "Vzz_axis": "along b", "isotope": "197Au", "quadrupole_coupling_size_MHz": 304, "highest_NQR_line_MHz": 152}, "Au4": {"Vzz_1e21_V_per_m2": -23.6, "asymmetry": 0.2, "Vzz_axis": "along c", "isotope": "197Au", "quadrupole_coupling_size_MHz": 312, "highest_NQR_line_MHz": 157}, "Au5": {"Vzz_1e21_V_per_m2": -17.6, "asymmetry": 0.5, "Vzz_axis": "at 32° to its shortest bond (to Pt)", "isotope": "197Au", "quadrupole_coupling_size_MHz": 233, "highest_NQR_line_MHz": 121}}}, "structure": {"cell": {"a": 5.491, "b": 9.327, "c": 9.311}, "sites": [["Sr", "2a", 0, 0, 0], ["Pt", "2b", 0, 0.5, 0.2627], ["Pt", "8e", 0.2501, 0.2478, 0.7525], ["Au", "2a", 0, 0, 0.3393], ["Au", "2a", 0, 0, 0.6662], ["Au", "2b", 0, 0.5, 0.7281], ["Au", "4d", 0, 0.2889, 0.5016], ["Au", "4d", 0, 0.343, 0.0013]], "relaxed_in": "r²SCAN", "starting_structure": "a calculated one from the Alexandria database"}, "ground_state": {"method": "r²SCAN", "program": "dft", "energy_above_hull_meV_per_atom": 39, "magnetic_order": "none"}, "notes_on_the_results": {"notes": ["By Löwdin's projections in the DFT code, Au2's d orbitals hold 9.73 electrons, and dxy + dx²−y² − (dxz + dyz)/2 − dz² is −0.06, with z along the axis of Vzz; Au3's d orbitals hold 9.69 electrons, and dxy + dx²−y² − (dxz + dyz)/2 − dz² is +0.07, with z along the axis of Vzz; Au4's d orbitals hold 9.70 electrons, and dxy + dx²−y² − (dxz + dyz)/2 − dz² is +0.07, with z along the axis of Vzz. These counts move charge from anions to cations, so they compare only between sites with like neighbours, and to about 0.03 electron. A positive imbalance makes Vzz more positive, but uneven p orbitals, which aren't counted, often outweigh it.", "The gradient at Pt1 and Pt2 is what is left of large parts that cancel.", "The gradient at Au1, Au2, Au3, Au4 and Au5 is less sure than the known error says. Those of linear gold(I) were 11 to 38% too small, and those of square-planar gold(III) up to 1.9 mm/s off, most of all where the measured one is near zero.", "At Sr, Pt1 and Pt2, a coarser mesh of k-points may change the gradient by up to a quarter, or by 0.04 × 10²¹ V/m² where it is small.", "We haven't compared a gradient at Pt1 and Pt2 with measurement, so the known error doesn't cover it.", "Where the asymmetry is near 1, Vzz's sign and axis say little."]}, "run_times": {"this_property": ["r²SCAN single point with electric field gradients (13 atoms, 768 k-points): 3.9 min on 4 vCPUs (Intel Xeon).", "r²SCAN single point with electric field gradients on a coarser k-mesh as a check (13 atoms, 360 k-points): 1.9 min on 4 vCPUs (Intel Xeon).", "r²SCAN single point (13 atoms, 360 k-points): 47 s on 16 vCPUs (Intel Xeon).", "Together these used 36 vCPU-minutes."]}}